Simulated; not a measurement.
{"formula": "Y3Sn2", "space_group": "P4/mbm", "property": "orbital make-up of the electronic states", "method": {"name": "r²SCAN, with Löwdin's projections of the states", "program": "our DFT code", "known_error": "In our tests on 61 crystals, our DFT code and VASP agreed within 0.05 eV on a centre and 1 point on a share nine times in ten, but another choice of orbitals often changes a share by 10 to 60% of itself, and typically moves a centre by 0.1 eV, or by 0.3 for an early metal's d and 0.7 for a metal's p."}, "notes": ["Our DFT code projects the states on free atoms' orbitals, made orthogonal by Löwdin's method, and our own script averages over energy, so counts and shares are approximate.", "A shell's centre is the mean energy of the middle 80% of its filled states, over all its element's atoms, and its marks are the means around their 10% and 90% points. Its count includes its share of the bonds, so a formally empty shell has one too.", "Energies are from the Fermi level, and states are counted down to −17 eV. A shell may have gaps between its marks, so its centre is a mean and needn't be a level. Weight in a distant band can pull a mark far out, and the centre too.", "Densities of states are of both spins, and are converged to about 5%, except beside narrow peaks and in dips. Those at the Fermi level are averaged over about 0.1 eV, so beside a steep edge they take in its tail.", "The rest of the states lies in shells that aren't named, such as most elements' outer s, or in no orbital, as between the atoms. Most metals' empty p shells aren't projected on, so their neighbours' counts and shares take in part of that weight.", "The d shell of Y is wide enough to take in part of the neighbours' states, so its weight in the filled states and at the Fermi level can be too high.", "These states are calculated without spin–orbit coupling, which would split Sn 5p."], "caution": "The crystal's structure or ground state is in some doubt; see the notes after the results.", "values": {"filled_shells": {"Y 4d": {"electrons_per_atom": 2.0, "centre_eV": -1.53, "lower_mark_eV": -5.4, "upper_mark_eV": -0.2}, "Sn 5s": {"electrons_per_atom": 1.3, "centre_eV": -7.49, "lower_mark_eV": -8.7, "upper_mark_eV": -5.3}, "Sn 5p": {"electrons_per_atom": 3.1, "centre_eV": -2.18, "lower_mark_eV": -4.1, "upper_mark_eV": -0.8}}, "states_at_the_fermi_level_per_eV_per_atom": 0.78, "mean_states_per_eV_per_atom_in_ranges_from_the_fermi_level": {"−1.5 to 0 eV": 0.74, "−0.3 to 0 eV": 0.75, "0 to 0.3 eV": 0.65, "0 to 1.5 eV": 0.65}, "shares_at_the_fermi_level_percent": {"Y 4d": 72, "Sn 5p": 21, "Sn 5s": 2, "the rest": 5}, "states_at_the_fermi_level_per_eV_per_atom_of_its_element": {"Y 4d": 0.94, "Sn 5s": 0.032, "Sn 5p": 0.41}}, "structure": {"cell": {"a": 8.036, "c": 4.421}, "sites": [["Y", "2a", 0, 0, 0], ["Y", "4h", 0.1692, 0.6692, 0.5], ["Sn", "4g", 0.3677, 0.8677, 0]], "relaxed_in": "r²SCAN", "starting_structure": "a calculated one from the Alexandria database"}, "ground_state": {"method": "r²SCAN", "program": "our DFT code", "energy_above_hull_meV_per_atom": 79, "magnetic_order": "antiferromagnetic"}, "notes_on_the_results": {"notes": ["Within 1.5 eV of the Fermi level the density of states, per eV and atom and averaged over about 0.1 eV, is highest (1.14) at −0.55 eV. It stays above half of that from −0.68 to −0.28 eV. Within 1.5 eV of the Fermi level it is lowest (0.20) at −0.85 eV.", "The remaining notes are on the crystal's structure and ground state.", "Only some starts reach its moments, and DFT often gives such a metal moments that the real one lacks, so this one's may not be real."]}, "run_times": {"this_property": ["Our DFT code, r²SCAN single point with density of states, 2 runs (10 atoms, 200 k-points, 960-point k-mesh for the density of states, spin-polarised): 2.4 to 3.0 min each on 16 vCPUs (AMD EPYC)."]}}